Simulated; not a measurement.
{"formula": "Fe3RhPt4", "space_group": "Pmma", "property": "magnetocrystalline anisotropy and orbital moments", "method": {"name": "r²SCAN with spin–orbit coupling, in the projected form, by second variation, summed by tetrahedra, without the spins' canting", "program": "dft", "known_error": "On 20 ferromagnetic metals in our tests, given their measured structures and orders, it had the measured easy direction for 16 and the anisotropy constant within a factor of two for 10, but another order can reverse its sign. r²SCAN has no unique form for spins that can tilt. On 60 random magnets with small cells, in the DFT code but with smearing, older PAW data and coarser k-meshes, the spin–orbit part in its multicollinear form, which we trust less, differed from the projected form's by a median of 21%, and had the other sign for 6."}, "notes": ["The anisotropy field is 2K/M, the magnetic hardness is √(K/μ₀M²), and the bound on the energy product is for a coercivity as large as that field.", "With so heavy an element, second variation can be a third off a self-consistent result.", "The anisotropy is for 0 K, and includes the dipolar energy. We haven't tested the orbital moments against measurements.", "An element's sites are numbered as they come in the structure.", "The remaining notes are on the crystal's structure and ground state.", "r²SCAN puts the magnetic metals Cr, Fe and Co too low in energy beside many of their compounds, so one that has been made can seem unstable, most of all where that element is among its competing phases.", "r²SCAN can give a metal moments that are too large, or that the real one lacks, and can choose the wrong order."], "structure": {"cell": {"a": 8.839, "b": 5.429, "c": 4.7}, "sites": [["Fe", "2a", 0, 0, 0], ["Fe", "2e", 0.25, 0, 0.3297], ["Fe", "2f", 0.25, 0.5, 0.3257], ["Rh", "2b", 0, 0.5, 0], ["Pt", "4h", 0, 0.2479, 0.5], ["Pt", "4k", 0.25, 0.2512, 0.8393]], "relaxed_in": "r²SCAN", "starting_structure": "a calculated one from the Alexandria database"}, "values": {"anisotropy_constant_MJ_per_m3": 5.23, "anisotropy_energy_meV_per_magnetic_atom": 1.2, "easy_axis": "c", "hard_axis": "b", "direction_is_clear_of_the_k_point_error": true, "anisotropy_field_T": 11, "magnetic_hardness_parameter": 2.13, "bound_on_the_energy_product_kJ_per_m3": 288, "spin_magnetisation_T": 1.2, "orbital_moments_μB": {"spins along c": {"Fe1": 0.067, "Fe2": 0.059, "Fe3": 0.062, "Rh": 0.044, "Pt1": 0.077, "Pt2": 0.056}, "spins along a": {"Fe1": 0.072, "Fe2": 0.067, "Fe3": 0.078, "Rh": 0.037, "Pt1": 0.063, "Pt2": 0.079}}}, "ground_state": {"method": "r²SCAN", "program": "dft", "energy_above_hull_meV_per_atom": 28, "magnetic_order": "ferromagnetic"}, "notes_on_the_results": {"notes": ["Spin–orbit coupling is added to the collinear state by second variation. In r²SCAN the spin moments within atomic spheres are Fe1 3.27, Fe2 3.33, Fe3 3.37, Rh 0.70, Pt1 0.36, Pt2 0.37 μB. The magnetic atoms are taken to be those of Fe1, Fe2 and Fe3.", "The easiest direction is c. Spins along a cost 1.23 meV per magnetic atom more, and along b, the hardest, 2.68. The barrier between the first two is K = 5.23 MJ/m³, to within about 0.15 from the k-points and how they are summed.", "In meV per magnetic atom, the energy along a less that along c is made of +1.19 from spin–orbit coupling in second variation with smearing, +0.05 from removing the smearing and −0.01 from the dipolar fields between the atoms (without a sample's shape). Half the change in each element's spin–orbit energy is Fe −0.21, Rh −0.24, Pt +1.52. That splits what two elements cause together equally between them, and would add up to the first part if second order were exact.", "Orbital moments are means over a site's atoms, projected on orthogonalised (Löwdin) atomic orbitals, in second variation, and positive where parallel to the atom's spin.", "The dipolar part is summed over the spin density of the run without spin–orbit coupling. It leaves out each atom's field on itself, taking an atom to be all the points that lie nearest to it.", "In its projected form, r²SCAN sees the spin density only along the direction that is being tested, so a tilt of the spins away from that direction has no exchange field. Symmetry lets the spins cant when they lie along some of these directions. The projected form leaves out the energy of that canting, which can exceed the whole anisotropy, and reverse its sign.", "The finest k-mesh has 5,184 points. The directions' energies are summed on it by tetrahedra, which have no smearing but converge more slowly with the k-mesh. The density, the spin and orbital moments and the elements' shares have a Gaussian smearing of 0.1 eV. The PAW data and the cutoff, of 627 eV, are the defaults of the DFT code."]}, "run_times": {"this_property": ["r²SCAN single point (16 atoms, 192 k-points, spin-polarised): 2.5 min on 8 vCPUs (Intel Xeon).", "NumPy and SciPy, dipolar sum over the spin density: 17 s on 8 vCPUs (Intel Xeon).", "r²SCAN single point with force-theorem magnetic anisotropy, continued from the converged state, 2 runs (16 atoms, 192 k-points, spin-polarised): 20 min (1,536-point k-mesh for the non-self-consistent bands) and 28 min (5,184-point k-mesh for the non-self-consistent bands) on 8 vCPUs (Intel Xeon).", "Together these used 6.7 vCPU-hours."]}}